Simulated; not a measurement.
{"formula": "K4H3Cl", "space_group": "Cmmm", "property": "Bader charges", "method": {"name": "r²SCAN+rVV10, with Bader's analysis of the density", "program": "our DFT code", "known_error": "In our tests on over 100 crystals, our DFT code's and VASP's mean charges of an element differed by 0.01 e in the median, and by about 0.3 e at most, in perchlorates, where our DFT code's match a calculation with all the electrons."}, "notes": ["A Bader charge is not an oxidation state: in a salt it's usually smaller, and in an alloy it also counts how the atoms share the space.", "Our own script averages the atoms' charges, and gives any maximum of the density on a bond between two like atoms of a non-metal or metalloid to those atoms.", "The remaining notes are on the crystal's structure and ground state.", "The gap in r²SCAN+rVV10 is typically 20 to 30% too narrow, by our tests."], "values": {"mean_charges_e": {"K": 0.8, "H": -0.78, "Cl": -0.85}, "mean_basin_volumes_Å3": {"K": 23.6, "H": 22.5, "Cl": 36.5}}, "structure": {"cell": {"a": 8.257, "b": 11.674, "c": 4.116}, "sites": [["K", "4g", 0.2685, 0, 0], ["K", "4j", 0, 0.2587, 0.5], ["H", "2c", 0.5, 0, 0.5], ["H", "4e", 0.25, 0.25, 0], ["Cl", "2d", 0, 0, 0.5]], "relaxed_in": "r²SCAN+rVV10", "starting_structure": "a calculated one from the Alexandria database"}, "ground_state": {"method": "r²SCAN+rVV10", "program": "our DFT code", "energy_above_hull_meV_per_atom": 18, "magnetic_order": "none"}, "run_times": {"this_property": ["Our DFT code, r²SCAN+rVV10 single point with Bader charges (8 atoms, 224 k-points): 13 s on 4 vCPUs (Intel Xeon)."]}}